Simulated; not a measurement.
{"formula": "Rh2Pt6Cu", "space_group": "C2/m", "property": "magnetic ordering temperature, exchange couplings and magnons", "method": {"name": "r²SCAN linear response, with a classical Monte Carlo", "program": "The DFT code and UppASD 6.0.2"}, "notes": ["The spins are turned slightly, with all the electrons free to relax, and the energy is mapped on E = −Σ J e·e over pairs of unit vectors, so a positive J favours parallel spins.", "The Curie–Weiss temperature is much rougher than an ordering temperature, and can have the wrong sign where couplings compete.", "A coupling's neighbours are the number of such pairs that an atom of its first site has, on average.", "An element's sites are numbered as they come in the structure.", "The values leave out spin–orbit coupling.", "The remaining notes are on the crystal's structure and ground state.", "The magnetic orders were compared without spin–orbit coupling, which is strong on Rh, and can change which is lowest.", "r²SCAN can give a metal moments that are too large, or that the real one lacks, and can choose the wrong order."], "caution": "Some of these results are doubtful; see the notes after them.", "structure": {"cell": {"a": 8.688, "b": 3.869, "c": 8.262, "beta": 108.49}, "sites": [["Rh", "4i", 0.3351, 0, 0.7805], ["Pt", "4i", 0.0021, 0, 0.6764], ["Pt", "4i", 0.332, 0, 0.1053], ["Pt", "4i", 0.3332, 0, 0.4444], ["Cu", "2a", 0, 0, 0]], "relaxed_in": "r²SCAN", "starting_structure": "a calculated one from the Alexandria database"}, "values": {"curie_temperature_K": 239, "mean_field_temperature_K": 323, "curie_weiss_temperature_K": 249, "model_keeps_the_order": true, "magnon_bandwidth_meV": 619, "spin_wave_stiffness_meV_Å2": 390, "exchange_stiffness_pJ_per_m": 3.9, "mean_spins_with_what_they_induce_μB": {"Rh": 1.03, "Pt1": 0.36, "Pt2": 0.24}, "chief_couplings": [{"pair": "Pt2–Pt2", "distance_Å": 2.69, "neighbours": 2, "J_meV": 3.5}, {"pair": "Rh–Pt2", "distance_Å": 2.69, "neighbours": 1, "J_meV": 13.0}, {"pair": "Rh–Pt2", "distance_Å": 2.74, "neighbours": 1, "J_meV": 14.0}, {"pair": "Rh–Pt2", "distance_Å": 2.76, "neighbours": 2, "J_meV": 11.7}, {"pair": "Rh–Pt1", "distance_Å": 2.72, "neighbours": 2, "J_meV": 10.8}, {"pair": "Rh–Pt1", "distance_Å": 2.74, "neighbours": 1, "J_meV": 10.8}, {"pair": "Pt1–Pt2", "distance_Å": 2.72, "neighbours": 2, "J_meV": 3.0}, {"pair": "Rh–Rh", "distance_Å": 3.84, "neighbours": 1, "J_meV": -4.7}, {"pair": "Rh–Rh", "distance_Å": 4.8, "neighbours": 2, "J_meV": 8.7}]}, "ground_state": {"method": "r²SCAN", "program": "dft", "energy_above_hull_meV_per_atom": 31, "magnetic_order": "ferromagnetic"}, "notes_on_the_results": {"notes": ["In this calculation it is a metal. The moment on Pt3 (0.23 μB) counts as induced, and not as a spin. Induced moments are by Hirshfeld's partitioning.", "All of one atom's couplings add up to: Rh +116, Pt1 +59.7, Pt2 +58.6 meV. The model fades them out between 12 and 24 Å, and each sum is of the faded ones, though the chief couplings are given whole.", "In the model this order is stable against every small turn, so no spiral, canting or other order lies lower.", "Moments this small change their size as they turn, which the model leaves out, so the temperatures may be wrong by a factor of two or more.", "The magnons are from linear spin-wave theory without anisotropy. Their stiffness is the geometric mean of three principal values that run from 350 to 440 meV Å². The higher magnons would be broadened by the electrons' spin flips. The model holds these small moments at a fixed size, so its magnons may be far off.", "The response is on a k-mesh of 675 points, with a smearing of 0.1 eV.", "A metal's distant couplings converge slowly. In our test on 142 metals of up to 16 atoms, by the force theorem, a k-mesh 1.5 times as fine, with the couplings faded out by 36 Å, changed the mean-field temperature by a median 1%. It changed those stiffnesses and magnon speeds that we would give as values by a median 3%, and one in ten by over 14%, and it reversed the order's stability against small turns in 9 of the metals."]}, "run_times": {"this_property": ["r²SCAN single point (9 atoms, 120 k-points, spin-polarised, light settings): 19 s on 4 vCPUs (Intel Xeon).", "r²SCAN single point with exchange couplings (9 atoms, 675 k-points, spin-polarised): 21 min on 16 vCPUs (Intel Xeon).", "UppASD, classical Heisenberg Monte Carlo temperature scan with the model's ground state and spin waves (6 spins and 7,954 couplings per cell, supercells of some thousands of spins): 9.7 min on 4 vCPUs (Intel Xeon).", "Together these used 6.4 vCPU-hours."]}}